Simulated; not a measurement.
{"formula": "Zn2B2O5", "space_group": "P-1", "property": "electric field gradients and quadrupole couplings", "method": {"name": "r²SCAN", "program": "dft", "known_error": "In our tests on 74 crystals, 83 quadrupole couplings of various elements lay typically 10% from the measured ones, and within 25% four times in five, though small ones can be far off."}, "notes": ["The gradients are for atoms at rest. Vzz is the tensor's principal value of largest size. A coupling is the size of eQVzz/h, for the isotope's tabulated quadrupole moment Q (Stone, IAEA, INDC(NDS)-0833, 2021). A site's number counts its element's sites in the structure's order.", "The remaining notes are on the crystal's structure and ground state.", "The gap in r²SCAN is typically 20 to 30% too narrow, by our tests."], "caution": "Some of these results are doubtful; see the notes after them.", "values": {"sites": {"Zn1": {"Vzz_1e21_V_per_m2": 4.27, "asymmetry": 0.24, "isotope": "67Zn", "quadrupole_coupling_size_MHz": 12.6, "highest_NQR_line_MHz": 3.74}, "Zn2": {"Vzz_1e21_V_per_m2": 2.94, "asymmetry": 0.48, "isotope": "67Zn", "quadrupole_coupling_size_MHz": 8.68, "highest_NQR_line_MHz": 2.5}, "B1": {"Vzz_1e21_V_per_m2": 2.73, "asymmetry": 0.4, "Vzz_axis": "at 89° to its shortest bond (to O)", "isotope": "11B", "quadrupole_coupling_size_MHz": 2.68, "highest_NQR_line_MHz": 1.37}, "B2": {"Vzz_1e21_V_per_m2": 2.67, "asymmetry": 0.47, "Vzz_axis": "at 89° to its shortest bond (to O)", "isotope": "11B", "quadrupole_coupling_size_MHz": 2.62, "highest_NQR_line_MHz": 1.36}, "O1": {"Vzz_1e21_V_per_m2": -7.14, "asymmetry": 0.7, "isotope": "17O", "quadrupole_coupling_size_MHz": 4.42, "highest_NQR_line_MHz": 1.23}, "O2": {"Vzz_1e21_V_per_m2": -10.3, "asymmetry": 0.24, "isotope": "17O", "quadrupole_coupling_size_MHz": 6.36, "highest_NQR_line_MHz": 1.89}, "O3": {"Vzz_1e21_V_per_m2": -5.42, "asymmetry": 0.75, "isotope": "17O", "quadrupole_coupling_size_MHz": 3.36, "highest_NQR_line_MHz": 0.925}, "O4": {"Vzz_1e21_V_per_m2": 4.42, "asymmetry": 0.98, "isotope": "17O", "quadrupole_coupling_size_MHz": 2.73, "highest_NQR_line_MHz": 0.726}, "O5": {"Vzz_1e21_V_per_m2": 8.49, "asymmetry": 0.72, "isotope": "17O", "quadrupole_coupling_size_MHz": 5.26, "highest_NQR_line_MHz": 1.46}}}, "structure": {"cell": {"a": 3.157, "b": 6.106, "c": 9.281, "alpha": 103.92, "beta": 90.57, "gamma": 92.78}, "sites": [["Zn", "2i", 0.2348, 0.3642, 0.0989], ["Zn", "2i", 0.2522, 0.7832, 0.6375], ["B", "2i", 0.3218, 0.3181, 0.6441], ["B", "2i", 0.3172, 0.8797, 0.1695], ["O", "2i", 0.1805, 0.0886, 0.1791], ["O", "2i", 0.2483, 0.275, 0.4961], ["O", "2i", 0.2621, 0.6946, 0.0534], ["O", "2i", 0.2757, 0.5235, 0.7395], ["O", "2i", 0.4657, 0.1392, 0.6996]], "relaxed_in": "r²SCAN", "starting_structure": "a guess, made by putting other elements into another crystal's structure, and relaxing or resizing it with learned potentials"}, "ground_state": {"method": "r²SCAN", "program": "dft", "energy_above_hull_meV_per_atom": 53, "magnetic_order": "none"}, "notes_on_the_results": {"notes": ["By Löwdin's projections, B1's p orbital along the axis of Vzz holds 0.53 electrons, and the two across it 0.63 each on average; B2's p orbital along the axis of Vzz holds 0.53 electrons, and the two across it 0.64 each on average. These counts move charge from anions to cations, so they compare only between sites with like neighbours, and to about 0.03 electron. In our tests an imbalance of under 0.2 electron followed the gradient poorly.", "Where the asymmetry is near 1, Vzz's sign and axis say little."]}, "run_times": {"this_property": ["r²SCAN single point with electric field gradients (18 atoms, 240 k-points): 10 s on 16 vCPUs (AMD EPYC).", "r²SCAN single point (18 atoms, 240 k-points): 14 s on 16 vCPUs (AMD EPYC).", "Together these used 6.4 vCPU-minutes."]}}